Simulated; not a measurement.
{"formula": "K3PuSb2Se6", "space_group": "C2/m", "property": "relaxed structure and formation energy", "method": {"name": "r²SCAN+rVV10", "program": "dft", "known_error": "On compounds of Pa to Cm in our tests, with or without rVV10, it missed over 50 measured formation enthalpies by 0.07 to 0.08 eV per atom and 147 volumes by 2.2% on average."}, "notes": ["A learned potential took the relaxation's first steps, and DFT finished it. No distortion of lower symmetry was looked for, except any that an order of spins or orbitals brings, so the crystal may be unstable against one.", "The values with spin–orbit coupling rest on a further run, with no atom moved and the spins started along c. All the others leave it out. With Pa to Cm we haven't tested the coupling's effect on the formation energy against measurement, and it can differ much between functionals and between programs.", "The hull is built from a list of measured and predicted phases of these elements, in the same method. Most of those were relaxed by a learned potential and then loosely by DFT, which in a few left the potential's cell as it was.", "In our tests the cohesive energies of Th to Cm missed by up to 1 eV per atom.", "The density takes Pu's mass number as 244.", "A label such as K1 counts that element's sites, in the structure's order.", "The formation energy is relative to bcc K, distorted δ-Pu (not its usual form, antiferromagnetic in r²SCAN+rVV10, unlike the real metal), rhombohedral Sb and trigonal Se.", "Our list of phases has no other structure of this formula, so none was compared.", "A partly filled 5f shell has several states in r²SCAN, and a calculation can end in one that is up to 0.1 eV per atom above the lowest, with another gap and another ranking of the magnetic orders.", "The moments on plutonium are the spins alone, without the orbital moment, which opposes the spin and is usually as large or larger. The real moments on plutonium, and their order, may be quite different, or they may vanish. With five 5f electrons plutonium's real moment is about 1 μB at most, and with six it is zero, so a larger spin here doesn't mean a larger real moment.", "Plutonium has no stable isotope, so this crystal is radioactive.", "With spin–orbit coupling a gap in r²SCAN+rVV10 is usually too narrow, so it needn't be nearer the real one than the gap without.", "r²SCAN+rVV10 can choose the wrong magnetic order, or give one to a crystal that really has none."], "caution": "Some of these results are doubtful; see the notes after them.", "structure": {"cell": {"a": 7.335, "b": 12.691, "c": 7.941, "beta": 108.02}, "sites": [["K", "2a", 0, 0, 0], ["K", "4g", 0, 0.3326, 0], ["Pu", "2d", 0, 0.5, 0.5], ["Sb", "4h", 0, 0.1668, 0.5], ["Se", "4i", 0.2325, 0, 0.7113], ["Se", "8j", 0.2384, 0.3316, 0.709]], "relaxed_in": "r²SCAN+rVV10", "before_relaxation": {"source": "a calculated one from the Alexandria database", "space_group": "C2/m", "cell": {"a": 7.416, "b": 12.848, "c": 8.046, "beta": 107.89}, "sites": [["K", "2a", 0, 0, 0], ["K", "4g", 0, 0.3319, 0], ["Pu", "2d", 0, 0.5, 0.5], ["Sb", "4h", 0, 0.1664, 0.5], ["Se", "4i", 0.2334, 0, 0.7061], ["Se", "8j", 0.236, 0.3323, 0.7054]]}}, "values": {"formation_energy_eV_per_atom": -1.14, "energy_above_hull_meV_per_atom": 15, "cohesive_energy_eV_per_atom": 3.5, "band_gap_eV": 1.05, "gap_is_direct": true, "least_direct_gap_eV": 1.05, "density_g_per_cm3": 5.1, "volume_Å3_per_atom": 29.29, "magnetic_order": "antiferromagnetic", "kind_of_order_is_decided_in_this_method": false, "net_moment_μB_per_formula_unit": 0.0, "formation_energy_with_spin_orbit_eV_per_atom": -1.127, "band_gap_with_spin_orbit_eV": 0.9, "dimensions_of_bonding": 3, "is_polar": false, "nearest_neighbours_Å": {"Sb–Se": 2.9, "Pu–Se": 2.93, "K–Se": 3.25}, "neighbours": {"K1": "6 Se (2 at 3.25 and 4 at 3.29 Å) [KSe₆ octahedron, angles 80 to 100°]", "K2": "6 Se (2 at 3.26, 2 at 3.29 and 2 at 3.30 Å) [KSe₆ octahedron, angles 80 to 100°]", "Pu": "6 Se (4 at 2.93 and 2 at 2.95 Å) [PuSe₆ octahedron, angles 86 to 94°]", "Sb": "6 Se at 2.90 Å [SbSe₆ octahedron, angles 86 to 93°]", "Se1": "2 Sb at 2.90 Å, 1 Pu at 2.95 Å and 3 K (1 at 3.25 and 2 at 3.29 Å)", "Se2": "2 Sb at 2.90 Å, 1 Pu at 2.93 Å and 3 K (1 at 3.26, 1 at 3.29 and 1 at 3.30 Å)"}, "lowest_mixture_of_other_formulas": [{"formula": "KSbSe2", "space_group": "P-1", "share_of_atoms": 0.667, "formation_energy_eV_per_atom": -0.814, "structure_is_from": "the Materials Project"}, {"formula": "KPuSe2", "space_group": "R-3m", "share_of_atoms": 0.333, "formation_energy_eV_per_atom": -1.837, "structure_is_from": "Alexandria"}], "energy_above_that_mixture_meV_per_atom": 15}, "notes_on_the_results": {"notes": ["Through its 6 Se, Pu shares edges with 6 Sb. Through its 6 Se, Sb shares edges with 3 Pu and 3 Sb. That count leaves out K.", "The magnetic order is undecided, since the lowest states are too close to rank with confidence.", "Its gap is called direct or indirect in the zone of the magnetic cell, which is twice as large as the crystal's primitive cell and folds its bands. r²SCAN puts the filled 5f levels of plutonium too high and the empty ones too low, so the real gap may be much wider than r²SCAN's.", "Its band edges weren't searched for again with spin–orbit coupling, so its gap with that may be too wide."]}, "run_times": {"relaxation_and_ground_state": ["The learned potential PET-OMat, first guess at the structure, which DFT may not use (12 atoms): 12 s on 4 vCPUs (AMD EPYC).", "r²SCAN+rVV10 single point, 6 runs (12 atoms, spin-polarised): from 4.2 min to 6.4 min (both of those: 24 k-points, light settings) on 4 vCPUs (Intel Xeon), summing to 30 min.", "r²SCAN+rVV10 single point, 8 runs (spin-polarised): from 21 s (24 atoms, 12 k-points, light settings) to 5.3 min (24 atoms, 18 k-points, light settings) on 16 vCPUs, summing to 16 min.", "r²SCAN+rVV10 single point (24 atoms, 72 k-points, spin-polarised): 21 min on 32 vCPUs (Intel Xeon).", "r²SCAN+rVV10 relaxation (12 atoms, 3×3×3 k-mesh, spin-polarised, 6 steps): 98 s on 16 vCPUs (AMD EPYC).", "r²SCAN+rVV10 single point, with its SCF unconverged (24 atoms, 72 k-points, spin-polarised): 22 min on 16 vCPUs (Intel Xeon).", "r²SCAN+rVV10 single point with band energies, with its SCF unconverged, 2 runs (24 atoms, 72 k-points, spin-polarised): 14 min (bands at 101 k-points) and 22 min (bands at 95 k-points) on 16 vCPUs (Intel Xeon).", "r²SCAN+rVV10 single point with band energies, 2 runs (24 atoms, 72 k-points, spin-polarised): 10 min (bands at 95 k-points) and 11 min (bands at 101 k-points) on 32 vCPUs (Intel Xeon).", "r²SCAN+rVV10 single point with band energies (24 atoms, 12 k-points, bands at 11 k-points, spin-polarised): 8.6 min on 16 vCPUs (Intel Xeon).", "r²SCAN+rVV10+SOC single point with band energies (24 atoms, 12 k-points, bands at 11 k-points): 23 min on 16 vCPUs (Intel Xeon).", "Together these used 54 vCPU-hours."]}}